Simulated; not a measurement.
{"formula": "Au4SnGe2", "space_group": "C2/m", "property": "relaxed structure and formation energy", "method": {"name": "r²SCAN", "program": "dft", "known_error": "On alloys and other crystals with few anions or none in our tests, it missed measured formation enthalpies by 0.05 eV per atom and volumes by 1.5% on average. Its competing phases and elements may have used any of our builds. Put on one zero, their energies agreed within 0.13 meV per atom in nine of ten, but about one magnetic run in fifty ended in another state."}, "notes": ["The values with spin–orbit coupling rest on a further run, with no atom moved. All the others leave it out.", "The hull is built from a list of measured and predicted phases of these elements, in the same method. Most of those were relaxed by a learned potential and then loosely by DFT, which in a few left the potential's cell as it was.", "In our tests the cohesive energies of 22 transition metals missed by 0.4 eV per atom on average, and a compound carries its elements' errors in proportion.", "The states at the Fermi level are averaged over about 0.1 eV.", "A label such as Au1 counts that element's sites, in the structure's order.", "The formation energy is relative to fcc Au, grey Sn and diamond Ge.", "Our list of phases has no other structure of this formula, so none was compared.", "r²SCAN puts grey tin, the reference for Sn, about 0.1 eV per atom too far below white tin, the metal (against the real difference in Mehl et al., arXiv:2010.07168). So a metal's formation energy can be about 0.1 eV too high for each Sn atom, as our fit to measured intermetallics also finds, with a wide scatter. That changes its energy above the hull only where elemental Sn is a competing phase."], "structure": {"cell": {"a": 13.527, "b": 3.968, "c": 11.153, "beta": 104.08}, "sites": [["Au", "2a", 0, 0, 0], ["Au", "2d", 0, 0.5, 0.5], ["Au", "4i", 0.1238, 0, 0.8177], ["Au", "4i", 0.2238, 0, 0.0776], ["Au", "4i", 0.3398, 0, 0.6357], ["Sn", "4i", 0.3003, 0, 0.3408], ["Ge", "4i", 0.0285, 0, 0.355], ["Ge", "4i", 0.3885, 0, 0.8759]], "relaxed_in": "r²SCAN", "before_relaxation": {"source": "a calculated one from the Alexandria database", "space_group": "P-1", "cell": {"a": 3.878, "b": 7.218, "c": 11.232, "alpha": 101.49, "beta": 96.33, "gamma": 104.79}, "sites": [["Au", "1a", 0, 0, 0], ["Au", "1f", 0.5, 0, 0.5], ["Au", "2i", 0.0904, 0.3782, 0.8936], ["Au", "2i", 0.2024, 0.7999, 0.6757], ["Au", "2i", 0.2727, 0.5813, 0.4307], ["Sn", "2i", 0.3193, 0.37, 0.1843], ["Ge", "2i", 0.147, 0.2078, 0.6506], ["Ge", "2i", 0.4781, 0.0943, 0.8601]]}}, "values": {"formation_energy_eV_per_atom": 0.056, "energy_above_hull_meV_per_atom": 93, "cohesive_energy_eV_per_atom": 3.47, "band_gap_eV": 0.0, "states_at_fermi_level_per_eV_per_atom": 0.34, "unenhanced_sommerfeld_coefficient_mJ_per_K2_per_mol_of_atoms": 0.81, "density_g_per_cm3": 12.03, "volume_Å3_per_atom": 20.74, "magnetic_order": "none", "formation_energy_with_spin_orbit_eV_per_atom": 0.049, "band_gap_with_spin_orbit_eV": 0.0, "states_at_fermi_level_with_spin_orbit_per_eV_per_atom": 0.35, "dimensions_of_bonding": 3, "is_polar": false, "nearest_neighbours_Å": {"Au–Ge": 2.45, "Au–Sn": 2.8}, "neighbours": {"Au1": "4 Ge at 2.67 Å and 4 Au (2 at 2.93 and 2 at 2.94 Å)", "Au2": "4 Ge at 2.65 Å, 2 Sn at 2.85 Å and 2 Au at 2.93 Å", "Au3": "1 Ge at 2.45 Å, 4 Au (3 at 2.89 and 1 at 2.93 Å) and 2 Sn at 3.00 Å", "Au4": "2 Ge at 2.63 Å, 6 Au (2 at 2.83, 3 at 2.89 and 1 at 2.94 Å) and 1 Sn at 2.87 Å", "Au5": "3 Ge (1 at 2.60 and 2 at 2.65 Å), 3 Sn (2 at 2.80 and 1 at 3.20 Å) and 1 Au at 2.93 Å", "Sn": "7 Au at 2.80 to 3.20 Å", "Ge1": "5 Au (1 at 2.45 and 4 at 2.65 Å) [distorted square pyramid]", "Ge2": "5 Au (1 at 2.60, 2 at 2.63 and 2 at 2.67 Å) [distorted square pyramid]"}, "shortest_distances_of_other_pairs_Å": {"Ge–Ge": 3.5, "Sn–Ge": 3.64, "Sn–Sn": 3.97}, "lowest_mixture_of_other_formulas": [{"formula": "Au", "share_of_atoms": 0.429}, {"formula": "AuSn", "space_group": "P6_3/mmc", "share_of_atoms": 0.286, "formation_energy_eV_per_atom": -0.13, "structure_is_from": "the Materials Project"}, {"formula": "Ge", "share_of_atoms": 0.286}], "energy_above_that_mixture_meV_per_atom": 93}, "notes_on_the_results": {"notes": ["DFT reaches this structure both by itself and after a learned potential has taken the relaxation's first steps. No distortion of lower symmetry was looked for, except any that an order of spins or orbitals brings, so the crystal may be unstable against one.", "The crystal's relaxation began in space group P-1 with 14 atoms in the primitive cell, and ended within 0.03 Å of the higher symmetry of space group C2/m.", "No lower state came from starting with parallel spins."]}, "run_times": {"relaxation_and_ground_state": ["The learned potential PET-MAD, first guess at the structure, which DFT may not use (14 atoms): 11 s on 4 vCPUs (AMD EPYC).", "r²SCAN single point, 2 runs (14 atoms, 36 k-points, spin-polarised): 16 to 70 s each on 4 vCPUs.", "r²SCAN single point, 3 runs (14 atoms, 135 k-points, light settings): from 19 s to 41 s (spin-polarised) on 16 vCPUs (Intel Xeon), summing to 89 s.", "r²SCAN relaxation, 5 runs (14 atoms): from 22 s (160 k-points, 6 steps) to 87 s (378 k-points, 6 steps) on 16 vCPUs, summing to 4.0 min.", "r²SCAN single point with band energies (14 atoms, 180 k-points, bands at 454 k-points): 79 s on 16 vCPUs (Intel Xeon).", "r²SCAN single point with density of states (14 atoms, 96 k-points, 768-point k-mesh for the density of states): 34 s on 16 vCPUs (Intel Xeon).", "r²SCAN+SOC single point with density of states (14 atoms, 96 k-points, 768-point k-mesh for the density of states): 2.7 min on 16 vCPUs (Intel Xeon).", "Together these used 2.8 vCPU-hours."]}}